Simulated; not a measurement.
{"material": "R-3m PdCoO₂(0001) on C2/m CoGe(100)", "family": "joints between two conductors", "design": {"substrate": "CoGe", "film": "PdCoO2", "fit": 1}, "method": "One abrupt interface between two stoichiometric slabs in vacuum, at 0 K, with the film strained to the substrate. Indices are on the axes of each space group's standard setting. Each crystal was relaxed beforehand in r²SCAN+rVV10 in VASP. The learned potential PET-MAD ranked its faces and endings, and with D3 chose the arrangement, and but for magnetic metals and some other magnets set the film's thinning and inner displacements and each slab's far face, which DFT holds as they are. r²SCAN+rVV10 in our DFT code (PAW, 480 eV, dipole correction) relaxed up to 6 Å on each side of the interface, and the same atoms of each slab alone, for up to three pairs of endings. The values are those of the pair with the highest work of separation less the cost of its two cuts, which is the potential's less what the bare slabs gain in DFT.", "check_against_measurements": {"summary": "The works were compared with published values for 30 pairs. The 6 pairs of solid elements, whose values rest on estimated surface energies, were 0.27 J/m² off (root mean square), but the 24 of a metal on a carbide, nitride or boride, mostly measured as liquid drops and then raised by 28% (the median by which the solid metals' calculated surface energies exceed their liquids' measured surface tensions), were 1.3 J/m² too high on average, and their differences hardly beat predicting none (1.15 against 1.26 J/m²). The work functions of 41 faces, nearly all of elements, were 0.31 eV off, and 0.11 eV too low on average. Works between other compounds, and the distance, are unchecked. About a fifth of the library was added after this comparison: most of its magnets, ordered alloys and semimetals, every crystal of over 24 atoms, and those with Pr, Nd or a noble gas.", "properties": {"work of separation": {"bar": "missed, with an error in a change of 1.18 J/m², against a bar of 0.45 and 1.44 for predicting no change", "least_change_taken_as_resolved": "1.45 J/m²"}, "contact potential": {"bar": "missed, with an error in a change of 0.41 eV, against a bar of 0.30 and 0.82 for predicting no change", "least_change_taken_as_resolved": "0.45 eV"}}}, "warnings": ["Nothing tests how far the two crystals would react in time, or whether this interface could be grown. Other faces, endings or oxygen contents can give very different values."], "substrate": {"formula": "CoGe", "space_group": "C2/m", "lattice_lengths_A": [11.555, 3.704, 4.861], "face": "(100)", "cells_in_the_ending": 1, "outer_planes_before_relaxing": "CoGe, CoGe at 1.4 Å, Ge at 2.8 Å", "on_the_relaxed_bare_face": "each element's outermost atom lies at a depth of 0.0 Å for Ge and 0.4 Å for Co", "bare_work_function_eV": 4.74}, "film": {"formula": "PdCoO2", "space_group": "R-3m", "lattice_lengths_A": [2.817, 2.817, 17.74], "face": "(0001)", "cells_in_the_ending": 1, "outer_planes_before_relaxing": "Pd, O at 2.0 Å, Co at 3.0 Å", "on_the_relaxed_bare_face": "each element's outermost atom lies at a depth of 0.0 Å for Pd, 2.1 Å for O and 3.0 Å for Co", "note": "The lattice lengths are the unstrained crystal's, and the bare levels the strained film's.", "bare_work_function_eV": 4.58}, "fit": "8 cells of PdCoO₂(0001) on 3 of CoGe(100), with [10-10] along [001], in 54.0 Å² and 136 atoms; the film is strained by −0.4% and −1.4% in the plane and +0.5% along its normal", "values": {"work_of_separation_J_per_m2": 4.35, "shortest_distance_across_A": 2.35, "contact_potential_eV": -0.16}, "standard_errors": {"contact_potential_eV": 0.04, "shortest_distance_across_A": 0.01}, "definitions": {"work_of_separation_J_per_m2": "The energy to part the interface into two relaxed slabs, with the film still strained.", "shortest_distance_across_A": "The shortest distance between an atom of the substrate and one of the film.", "contact_potential_eV": "The film's work function less the substrate's, on the bare faces that join.", "standard_errors": "Rough allowances for tied endings, a field in a slab, charge in r²SCAN's bands or a semimetal's gap on the k-mesh. They aren't statistical, and leave out the method's own error."}, "search": ["the learned potential PET-MAD, with D3's dispersion, relaxed 64 placings of 4 pairs of endings, and has a work of separation of 4.28 J/m² for this one", "CoGe ends, before relaxing and in one cell of its face, in CoGe, CoGe at 1.4 Å, Ge at 2.8 Å", "PdCoO₂ ends, before relaxing and in one cell of its face, in Pd, O at 2.0 Å, Co at 3.0 Å"], "other_endings": ["in the same DFT with CoGe ending in Ge, Co₂ at 0.8 Å, Ge at 1.6 Å, CoGe at 3.0 Å, which ranks 0.01 J/m² behind: contact potential −0.09 eV and work of separation 4.34 J/m², with a bare work function of 4.67 eV for CoGe and Pd–Ge nearest across (its joined cell's furthest atom, of Pd, moved 0.23 Å)", "in the same DFT with PdCoO₂ ending in O, Co at 1.0 Å, O at 1.9 Å, which ranks 1.35 J/m² behind: contact potential +3.14 eV and work of separation 3.03 J/m², with a bare work function of 7.89 eV for PdCoO₂ and O–Ge nearest across (its joined cell's furthest atom, of Ge, moved 0.23 Å)", "another pair of endings ties with the first, in this ranking or in the potential's alone, so its values could have come first"], "bonding": "shortest distance across 2.35 Å (Pd–Ge, the film's atom first); contacts within 1.17 times their covalent radii and 0.7 Å of both atoms' shortest: Pd–Ge 22.2 per nm² at 2.35–2.96 Å, Pd–Co 20.4 per nm² at 2.43–2.83 Å", "structure": {"cell_A": [[0.0, 4.861, 0.0], [-11.112, 0.0, 0.0], [0.0, 0.0, 40.32]], "symbols": "Ge Co Co Ge Ge Co Co Ge Ge Co Co Ge Ge Co Co Ge Ge Co Co Ge Ge Co Co Ge Ge Co Co Ge Ge Co Co Ge Ge Co Co Ge Ge Co Co Ge Ge Co Co Ge Ge Co Co Ge Ge Co Co Ge Ge Co Co Ge Ge Co Co Ge Ge Co Co Ge Ge Co Co Ge Ge Co Co Ge O Co O Pd O Co O Pd O Co O Pd O Co O Pd O Co O Pd O Co O Pd O Co O Pd O Co O Pd O Co O Pd O Co O Pd O Co O Pd O Co O Pd O Co O Pd O Co O Pd O Co O Pd O Co O Pd", "substrate_atoms": 72, "positions_from_the_learned_potential_A": [[-7.41, 3.12, 6.61], [-5.56, 1.95, 7.32], [-5.56, 4.34, 7.26], [-7.41, 0.68, 7.97], [-5.56, 3.18, 9.35], [-5.56, 0.74, 9.5], [-7.41, 4.12, 10.67], [-7.41, 1.69, 10.81], [-5.56, 4.17, 12.11], [-7.41, 2.94, 12.9], [-7.41, 0.51, 12.9], [-5.56, 1.71, 13.7], [-7.41, 4.17, 15.0], [-7.41, 1.73, 15.14], [-5.56, 0.25, 16.36], [-5.56, 2.67, 16.51], [-7.4, 0.28, 17.81], [-5.55, 3.91, 18.63], [-5.55, 1.49, 18.63], [-7.4, 2.66, 19.41], [-5.55, 0.33, 20.68], [-5.55, 2.78, 20.98], [-7.46, 1.23, 21.78], [-7.55, 3.71, 22.05], [-3.71, 3.12, 6.61], [-1.86, 1.95, 7.32], [-1.86, 4.34, 7.26], [-3.71, 0.68, 7.97], [-1.85, 3.18, 9.35], [-1.85, 0.74, 9.5], [-3.7, 4.12, 10.67], [-3.71, 1.69, 10.81], [-1.85, 4.17, 12.11], [-3.7, 2.94, 12.9], [-3.7, 0.51, 12.9], [-1.85, 1.71, 13.7], [-3.7, 4.17, 15.0], [-3.7, 1.73, 15.14], [-1.85, 0.25, 16.36], [-1.85, 2.67, 16.51], [-3.71, 0.28, 17.81], [-1.86, 3.9, 18.59], [-1.86, 1.48, 18.58], [-3.7, 2.66, 19.41], [-1.82, 0.3, 20.61], [-1.8, 2.71, 20.87], [-3.64, 1.23, 21.78], [-3.56, 3.71, 22.05], [-0.0, 3.12, 6.61], [-9.26, 1.95, 7.32], [-9.26, 4.34, 7.26], [-0.0, 0.68, 7.97], [-9.26, 3.18, 9.35], [-9.26, 0.74, 9.5], [-0.0, 4.12, 10.67], [-0.0, 1.69, 10.81], [-9.26, 4.17, 12.11], [0.0, 2.94, 12.9], [0.0, 0.51, 12.9], [-9.26, 1.71, 13.7], [0.0, 4.17, 15.0], [0.0, 1.73, 15.14], [-9.26, 0.25, 16.36], [-9.26, 2.67, 16.51], [-11.11, 0.28, 17.8], [-9.25, 3.9, 18.59], [-9.25, 1.48, 18.58], [-11.11, 2.67, 19.31], [-9.29, 0.3, 20.61], [-9.31, 2.71, 20.87], [-11.11, 1.24, 21.75], [-11.11, 3.72, 22.04], [-8.33, 1.68, 33.71], [-6.94, 2.49, 32.84], [-5.55, 3.3, 31.84], [-5.55, 3.3, 29.88], [-5.55, 3.3, 27.89], [-8.34, 1.68, 26.92], [-6.93, 2.5, 25.99], [-6.88, 2.44, 23.93], [-11.11, 1.68, 33.71], [-9.72, 2.49, 32.84], [-8.33, 3.3, 31.84], [-8.33, 3.3, 29.88], [-8.33, 3.29, 27.89], [-11.11, 1.69, 26.9], [-9.71, 2.5, 25.91], [-9.63, 2.57, 23.66], [-9.72, 4.11, 33.71], [-8.33, 0.06, 32.84], [-6.94, 0.87, 31.84], [-6.94, 0.87, 29.88], [-6.95, 0.87, 27.89], [-9.72, 4.1, 26.92], [-8.34, 0.06, 25.98], [-8.29, 0.16, 23.94], [-2.78, 1.68, 33.71], [-1.39, 2.49, 32.84], [-11.11, 3.3, 31.84], [-11.11, 3.3, 29.88], [-11.11, 3.29, 27.88], [-2.77, 1.68, 26.92], [-1.39, 2.5, 25.91], [-1.47, 2.57, 23.66], [-1.39, 4.11, 33.71], [-11.11, 0.06, 32.84], [-9.72, 0.87, 31.84], [-9.72, 0.87, 29.88], [-9.73, 0.87, 27.88], [-1.39, 4.1, 26.92], [-11.11, 0.06, 25.99], [-11.11, 0.22, 23.97], [-5.55, 1.68, 33.71], [-4.17, 2.49, 32.84], [-2.78, 3.3, 31.84], [-2.78, 3.3, 29.88], [-2.77, 3.29, 27.89], [-5.55, 1.67, 26.93], [-4.18, 2.5, 25.99], [-4.22, 2.45, 23.93], [-4.16, 4.11, 33.71], [-2.78, 0.06, 32.84], [-1.39, 0.87, 31.84], [-1.39, 0.87, 29.88], [-1.38, 0.87, 27.88], [-4.17, 4.12, 26.92], [-2.76, 0.06, 25.98], [-2.81, 0.16, 23.93], [-6.94, 4.11, 33.71], [-5.55, 0.06, 32.84], [-4.16, 0.87, 31.84], [-4.16, 0.87, 29.88], [-4.15, 0.87, 27.89], [-6.93, 4.12, 26.92], [-5.55, 0.07, 25.95], [-5.55, 0.07, 23.29]], "relaxed_positions_A": [[-7.41, 3.12, 6.61], [-5.56, 1.95, 7.32], [-5.56, 4.34, 7.26], [-7.41, 0.68, 7.97], [-5.56, 3.18, 9.35], [-5.56, 0.74, 9.5], [-7.41, 4.12, 10.67], [-7.41, 1.69, 10.81], [-5.56, 4.17, 12.11], [-7.41, 2.94, 12.9], [-7.41, 0.51, 12.9], [-5.56, 1.71, 13.7], [-7.41, 4.17, 15.0], [-7.41, 1.73, 15.14], [-5.56, 0.25, 16.36], [-5.56, 2.67, 16.51], [-7.4, 0.27, 17.81], [-5.56, 3.89, 18.62], [-5.56, 1.46, 18.63], [-7.41, 2.65, 19.4], [-5.56, 0.29, 20.71], [-5.56, 2.71, 20.93], [-7.43, 1.2, 21.8], [-7.51, 3.71, 22.03], [-3.71, 3.12, 6.61], [-1.86, 1.95, 7.32], [-1.86, 4.34, 7.26], [-3.71, 0.68, 7.97], [-1.85, 3.18, 9.35], [-1.85, 0.74, 9.5], [-3.7, 4.12, 10.67], [-3.71, 1.69, 10.81], [-1.85, 4.17, 12.11], [-3.7, 2.94, 12.9], [-3.7, 0.51, 12.9], [-1.85, 1.71, 13.7], [-3.7, 4.17, 15.0], [-3.7, 1.73, 15.14], [-1.85, 0.25, 16.36], [-1.85, 2.67, 16.51], [-3.71, 0.27, 17.81], [-1.86, 3.89, 18.59], [-1.86, 1.47, 18.59], [-3.7, 2.65, 19.4], [-1.84, 0.29, 20.63], [-1.81, 2.69, 20.88], [-3.68, 1.2, 21.8], [-3.6, 3.71, 22.03], [-0.0, 3.12, 6.61], [-9.26, 1.95, 7.32], [-9.26, 4.34, 7.26], [-0.0, 0.68, 7.97], [-9.26, 3.18, 9.35], [-9.26, 0.74, 9.5], [-0.0, 4.12, 10.67], [-0.0, 1.69, 10.81], [-9.26, 4.17, 12.11], [0.0, 2.94, 12.9], [0.0, 0.51, 12.9], [-9.26, 1.71, 13.7], [0.0, 4.17, 15.0], [0.0, 1.73, 15.14], [-9.26, 0.25, 16.36], [-9.26, 2.67, 16.51], [-11.11, 0.27, 17.8], [-9.25, 3.89, 18.59], [-9.25, 1.47, 18.59], [-11.11, 2.66, 19.32], [-9.27, 0.29, 20.63], [-9.3, 2.69, 20.88], [-11.11, 1.2, 21.77], [-11.11, 3.71, 22.01], [-8.33, 1.67, 33.75], [-6.94, 2.48, 32.88], [-5.55, 3.29, 31.88], [-5.55, 3.29, 29.92], [-5.55, 3.29, 27.93], [-8.34, 1.67, 26.95], [-6.93, 2.48, 26.02], [-6.91, 2.5, 23.95], [-11.11, 1.67, 33.75], [-9.72, 2.48, 32.88], [-8.33, 3.29, 31.88], [-8.33, 3.29, 29.92], [-8.33, 3.28, 27.93], [-11.11, 1.68, 26.93], [-9.71, 2.49, 25.94], [-9.68, 2.57, 23.68], [-9.72, 4.1, 33.75], [-8.33, 0.05, 32.88], [-6.94, 0.86, 31.88], [-6.94, 0.86, 29.92], [-6.95, 0.85, 27.93], [-9.72, 4.09, 26.95], [-8.34, 0.05, 26.01], [-8.29, 0.16, 23.94], [-2.78, 1.67, 33.75], [-1.39, 2.48, 32.88], [-11.11, 3.29, 31.88], [-11.11, 3.29, 29.92], [-11.11, 3.28, 27.92], [-2.77, 1.67, 26.95], [-1.39, 2.49, 25.94], [-1.43, 2.57, 23.68], [-1.39, 4.1, 33.75], [-11.11, 0.05, 32.88], [-9.72, 0.86, 31.88], [-9.72, 0.86, 29.92], [-9.73, 0.86, 27.92], [-1.39, 4.09, 26.95], [-11.11, 0.05, 26.01], [-11.11, 0.19, 23.98], [-5.55, 1.67, 33.75], [-4.16, 2.48, 32.88], [-2.78, 3.29, 31.88], [-2.77, 3.29, 29.92], [-2.77, 3.28, 27.93], [-5.55, 1.66, 26.97], [-4.17, 2.48, 26.02], [-4.2, 2.5, 23.95], [-4.16, 4.1, 33.75], [-2.78, 0.05, 32.88], [-1.39, 0.86, 31.88], [-1.39, 0.86, 29.92], [-1.38, 0.86, 27.92], [-4.17, 4.1, 26.96], [-2.77, 0.05, 26.01], [-2.82, 0.16, 23.94], [-6.94, 4.1, 33.75], [-5.55, 0.05, 32.88], [-4.16, 0.86, 31.88], [-4.16, 0.86, 29.92], [-4.16, 0.85, 27.93], [-6.93, 4.1, 26.96], [-5.55, 0.06, 25.97], [-5.55, 0.13, 23.49]], "largest_force_eV_per_A": 0.039}, "run_times": ["structure search with the learned potential PET-MAD and D3 (136 atoms): 305 s on 16 vCPUs (AMD EPYC).", "r²SCAN+rVV10 relaxation of a slab in our DFT code, 7 runs (64 to 136 atoms): 37 to 741 s each on 16 vCPUs (AMD EPYC, Intel Xeon).", "r²SCAN+rVV10 single point of a slab in our DFT code, 3 runs (136 atoms): 334 to 561 s each on 60 vCPUs (Intel Xeon).", "r²SCAN+rVV10 single point of a slab in our DFT code, 4 runs (64 to 72 atoms): 39 to 481 s each on 16 vCPUs (AMD EPYC, Intel Xeon)."]}